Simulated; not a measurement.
{"formula": "IrBrCl6", "space_group": "C2/c", "property": "magnetic ground state among collinear orders", "method": {"name": "r²SCAN+rVV10", "program": "The DFT code, and the DFT code for spin–orbit coupling, in r²SCAN's locally collinear form", "known_error": "On insulators without a U in our tests, it told rightly whether a magnet has a net moment or is an antiferromagnet in 124 of 135, missed measured ordered moments by 0.4 μB on average, and gave an order to 9 of 22 that really have none. Its competing phases and elements may have used any of our builds. Put on one zero, their energies agreed within 0.13 meV per atom in nine of ten, but about one magnetic run in fifty ended in another state."}, "notes": ["The moments are spins alone, and a site's is that within a sphere whose radius is about 0.4 of its atom's shortest bond. That holds only a third to three quarters of a 4d or 5d ion's spin.", "A label such as Cl1 counts that element's sites, in the structure's order.", "The values with spin–orbit coupling rest on a further run, with no atom moved and the spins started along c. All the others leave it out.", "Without a U, the gap in r²SCAN+rVV10 of a compound with moments on an open d shell can be several times too narrow.", "The magnetic orders were compared without spin–orbit coupling, which is strong on Ir, and can change which is lowest."], "caution": "Some of these results are doubtful; see the notes after them.", "values": {"magnetic_order": "antiferromagnetic", "kind_of_order_is_decided_in_this_method": true, "net_moment_μB_per_formula_unit": 0.0, "site_moments_μB": {"Ir": [0.76, -0.76], "Cl1": [0.12, -0.12], "Cl2": [0.12, -0.12]}, "with_spin_orbit": {"sizes_of_spin_moments_μB": {"Ir": 0.64}}, "without_it_on_the_same_k_points": {"sizes_of_spin_moments_μB": {"Ir": 0.76}}, "list_of_orders": [{"order": "the ground state's order (spins opposed in all of the Ir–Ir pairs at 6.19 Å and all at 6.66 Å)", "energy_meV_per_magnetic_atom": -10.4}, {"order": "spins opposed in all of the Ir–Ir pairs at 6.19 Å and half at 6.66 Å", "energy_meV_per_magnetic_atom": -8.4}, {"order": "spins opposed in all of the Ir–Ir pairs at 6.19 Å and none at 6.66 Å", "energy_meV_per_magnetic_atom": -4.2}, {"order": "spins opposed in half of the Ir–Ir pairs at 6.19 Å and all at 6.66 Å", "energy_meV_per_magnetic_atom": -1.3}, {"order": "parallel spins", "energy_meV_per_magnetic_atom": 0}]}, "structure": {"cell": {"a": 10.433, "b": 6.563, "c": 12.707, "beta": 110.27}, "sites": [["Ir", "4c", 0.25, 0.25, 0], ["Br", "4e", 0, 0.4576, 0.25], ["Cl", "8f", 0.0292, 0.2503, -0.0065], ["Cl", "8f", 0.187, 0.0678, 0.8355], ["Cl", "8f", 0.2145, 0.5549, 0.9007]], "relaxed_in": "r²SCAN+rVV10", "starting_structure": "a calculated one from the Alexandria database"}, "ground_state": {"method": "r²SCAN+rVV10", "program": "The DFT code, and the DFT code for spin–orbit coupling, in r²SCAN's locally collinear form", "energy_above_hull_meV_per_atom": 26}, "notes_on_the_results": {"notes": ["By their coarse meshes of k-points, the list's energies can be several meV off.", "The crystal's relaxation moved far from the starting structure.", "Spins are opposed in all of the Ir–Ir pairs at 6.16 Å and in none at 6.56 Å. The spins form alternating (100) layers, 4.9 Å apart. With its spins parallel, the net moment is 1.99 μB per formula unit, which counts the spin outside the spheres too.", "This is the lowest state found from 15 collinear starts. The list's distances and energies, per Ir, are from rougher runs with fewer k-points, on the structure relaxed from parallel spins. With the two compared states relaxed and with the full k-points, this state lies 11.7 meV per Ir below parallel spins. The list leaves out further states, from −1.3 up.", "The two runs' gaps are 0.21 eV with the coupling and 0.18 eV without it. The gap with the coupling is given as it stands, so its difference from the ground state's own gap includes the change of PAW data. With the coupling, single spins ended up to 54° from their starting order and axis, so its changes include that.", "With spin–orbit coupling, Ir's spin density can point many ways within each atom, and r²SCAN has no unique form for that. The run with it takes the locally collinear form, which follows the spin's direction at each point. The gap and Ir's spin can depend strongly on that choice, and on the code. The projected form, which is the DFT code's default and takes only the spin along one axis, tends to give narrower gaps, and the multicollinear form wider ones. None is known to be the most accurate.", "The integral of the spin density's size, whatever its direction, is 1.55 μB per formula unit with the coupling and 1.78 without it."]}}